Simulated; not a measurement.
{"formula": "SrCaGeS4", "space_group": "P2_1/m", "property": "refractive index and optical absorption", "method": {"name": "r²SCAN by independent particles, moved to HSE06's gap, without excitons, local fields, phonons or spin–orbit coupling", "program": "dft", "known_error": "In our tests on 54 crystals with direct gaps over 1.2 eV, it missed the refractive index measured below the gap by 3% on average, while Abbe numbers were about a quarter too high, and absorption near the edge was often only half the measured."}, "notes": ["The onsets share the error of HSE06's gap. In our tests on 150 semiconductors to which it gave 1 to 4 eV, HSE06 missed the measured gap by 0.3 eV on average, and was up to about 1 eV too narrow in ionic ones.", "The remaining notes are on the crystal's structure and ground state.", "The gap in r²SCAN is typically 20 to 30% too narrow, by our tests."], "values": {"refractive_index_at_long_wavelengths": 2.19, "electronic_permittivity": 4.8, "refractive_index_at_589_nm": 2.27, "refractive_index_at_589_nm_by_polarisation": {"along b": 2.25, "at 37° from a": 2.28, "at 20° from c": 2.29}, "birefringence_at_long_wavelengths": 0.038, "birefringence_at_589_nm": 0.035, "abbe_number": 20, "onset_of_direct_absorption_at_1_per_μm_eV": 3.66, "onset_above_band_gap_eV": 0.27, "onset_of_direct_absorption_at_10_per_μm_eV": 4.54, "direct_absorption_at_589_nm_per_μm": 0, "efficiency_of_an_ideal_solar_cell_0.5_μm_thick_by_direct_absorption_percent": 0.6}, "structure": {"cell": {"a": 6.623, "b": 6.696, "c": 8.032, "beta": 107.45}, "sites": [["Sr", "2e", 0.2447, 0.25, 0.4373], ["Ca", "2e", 0.2737, 0.25, 0.9451], ["Ge", "2e", 0.7328, 0.25, 0.8132], ["S", "2e", 0.9242, 0.25, 0.6311], ["S", "2e", 0.9263, 0.25, 0.0863], ["S", "4f", 0.4924, 0.0026, 0.2426]], "relaxed_in": "r²SCAN", "starting_structure": "a calculated one from the Alexandria database"}, "ground_state": {"method": "r²SCAN", "program": "dft", "energy_above_hull_meV_per_atom": 26, "magnetic_order": "none"}, "notes_on_the_results": {"notes": ["Every transition is moved up by 0.66 eV, which makes the least direct gap 3.60 eV, as in HSE06. The band gap in HSE06 is 3.39 eV, and without phonons nothing is absorbed between the two.", "The transition across r²SCAN's least direct gap, at Γ, is weak: its Kane energy 2|p|²/m is 0.92 eV, as a mean over polarisations. That is summed over the 2 transitions within about 0.03 eV of the lowest. The first transition at that point whose mean Kane energy is 1 eV or more lies 0.65 eV higher.", "Some polarisation reaches 1 per μm at 3.62 eV, and at 4.22 eV all of them do, a spread of 0.60 eV. The first polarisation lies along b and the last at 31° from c, 90° apart.", "Up to 11 eV, the mean ε₂, smoothed, has a peak of 9.9 at 7.6 eV."]}, "run_times": {"this_property": ["HSE06 single point with band energies, 2 runs (14 atoms, 30 k-points): 21 s (bands at 1 k-point) and 23 s (bands at 4 k-points) on 16 vCPUs (AMD EPYC).", "r²SCAN single point with independent-particle optics, 2 runs (14 atoms, 60 k-points): 25 s (1 k-point for the optics, 48 empty bands) and 8.6 min (83 empty bands) on 4 vCPUs (AMD EPYC).", "Together these used 48 vCPU-minutes."]}}